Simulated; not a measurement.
{"formula": "Y2H2IBr3", "space_group": "P3m1", "property": "effective masses", "method": {"name": "r²SCAN+rVV10 without spin–orbit coupling or phonons, as the bare bands' conductivity masses, averaged over each edge's carriers at 300 K", "program": "The DFT code and BoltzTraP2 26.3.1", "known_error": "In our tests against HSE06 with spin–orbit coupling, r²SCAN's mean masses were 8% off for the electrons of 12 semiconductors and 13% off for the holes of nine, which were mostly too light."}, "notes": ["A carrier's mass is the harmonic mean over directions.", "The distance to the next band is the least at one k-point, among the states within 0.1 eV of the edge.", "Spin–orbit coupling on its heavy atoms can change the masses markedly.", "Spin–orbit coupling splits a degenerate valence top, and can make the holes' density-of-states mass lighter.", "Values are capped at 50 mₑ. A heavier mass is only rough, and the interpolation's noise can make it far too light.", "Coordinates of k are in the reciprocal axes of the conventional cell.", "The remaining notes are on the crystal's structure and ground state.", "The gap of a halide in r²SCAN+rVV10 is typically 25 to 35% too narrow, by our tests.", "With spin–orbit coupling a gap in r²SCAN+rVV10 is usually too narrow, so it needn't be nearer the real one than the gap without."], "values": {"electron_mass_mₑ": 1.2, "electron_masses_by_direction_mₑ": {"in the ab plane": 1.6, "along c": 0.81}, "electron_density_of_states_mass_mₑ": 4.6, "effective_density_of_conduction_states_at_300_K_per_cm3": 2.5e+20, "conduction_bottom_at": "near k = (0.17, 0, 0)", "distance_to_the_next_conduction_band_eV": 0.07, "hole_mass_mₑ": 2.0, "hole_masses_by_direction_mₑ": {"in the ab plane": 1.4, "along c": "over 50"}, "hole_density_of_states_mass_mₑ": 4.4, "effective_density_of_valence_states_at_300_K_per_cm3": 2.3e+20, "valence_top_at": "Γ", "distance_to_the_next_valence_band_eV": 0.0}, "structure": {"cell": {"a": 3.862, "c": 14.352}, "sites": [["Y", "1a", 0, 0, 0], ["Y", "1a", 0, 0, 0.4835], ["H", "1b", "1/3", "2/3", 0.4837], ["H", "1c", "2/3", "1/3", 0.9975], ["I", "1b", "1/3", "2/3", 0.8497], ["Br", "1b", "1/3", "2/3", 0.1314], ["Br", "1c", "2/3", "1/3", 0.3516], ["Br", "1c", "2/3", "1/3", 0.6158]], "relaxed_in": "r²SCAN+rVV10", "starting_structure": "a calculated one from the Open Quantum Materials Database"}, "ground_state": {"method": "r²SCAN+rVV10", "program": "dft", "energy_above_hull_meV_per_atom": 6, "magnetic_order": "none"}, "notes_on_the_results": {"notes": ["Holes, whose edge lies at Γ: 1.36 mₑ in the ab plane and 140 along c, with a harmonic mean of 2.03. Their density-of-states mass, with all bands and valleys, is 4.41 mₑ. Two bands meet at the edge, to within 5 meV."]}, "run_times": {"this_property": ["r²SCAN+rVV10 single point with band energies, 2 runs (8 atoms, 72 k-points): 6 s (bands at 2 k-points) and 10 s (bands at 38 k-points) on 4 vCPUs (Intel Xeon).", "r²SCAN+rVV10 single point with band energies, 4 runs (8 atoms, 72 k-points): from 7 s (bands at 118 k-points) to 14 s (bands at 320 k-points) on 16 vCPUs (Intel Xeon), summing to 41 s.", "BoltzTraP2, band interpolation and Boltzmann transport (8 atoms, 9 bands, 385 irreducible k-points): 4 s on 4 vCPUs (AMD EPYC).", "Together these used 12 vCPU-minutes."]}}